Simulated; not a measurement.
{"formula": "Y4SiS3", "space_group": "Pm-3m", "property": "optical response and colour of a metal", "method": {"name": "r²SCAN", "program": "dft", "known_error": "In our tests on 21 metals, its reflectance near 633 nm missed the measured one by 4 percentage points in the median, but by 19 to 28 in copper, TiN and AuAl₂, and in an earlier test by 38 in VN."}, "notes": ["The spectrum is that of independent particles, without local fields or spin–orbit coupling. The free electrons' damping isn't calculated, but taken as 0.1 eV. The transitions between bands are smeared by 0.1 eV, and their lifetimes, which would smooth peaks and dips, are left out.", "A reflectance is a flat surface's at normal incidence, and the colour is that of its mirror reflection in daylight. They and ε are means over polarisations. The film is free-standing and has that mean ε, and the sunlight is AM1.5G. The sphere is far smaller than the wavelength, and a value for a range is a mean over photon energy.", "The lowest plasmon is taken as the first energy at which ε₁ rises through zero with an ε₂ under 2, or under 5 if that zero is sharp. The strongest peak of energy loss can lie far higher. Over 8 eV ε₁ often grazes zero, so the plasmon can be many eV wide, and another zero could have counted. Its energy hasn't been tested against measurement."], "caution": "The crystal's structure or ground state is in some doubt; see the notes after the results.", "structure": {"cell": {"a": 5.617}, "sites": [["Y", "1a", 0, 0, 0], ["Y", "3c", 0, 0.5, 0.5], ["Si", "1b", 0.5, 0.5, 0.5], ["S", "3d", 0.5, 0, 0]], "relaxed_in": "r²SCAN", "starting_structure": "a calculated one from the Alexandria database"}, "values": {"unscreened_plasma_energy_of_free_electrons_eV": 4.35, "lowest_plasmon_eV": 17.31, "interband_onset_eV": null, "reflectance_percent": {"450 nm": 27, "550 nm": 28, "633 nm": 32, "650 nm": 33}, "permittivity_at_633_nm": {"ε1": 0.45, "ε2": 6.0}, "interband_ε2": {"0.5 eV": 40, "0.75 eV": 17, "1 eV": 5.4, "1.25 eV": 5.2, "1.5 eV": 6.0, "2 eV": 5.7, "3 eV": 6.0, "5 eV": 5.4}, "colour_CIELAB": {"L*": 60, "a*": 3, "b*": 2, "C*": 4}, "sunlight_absorbed_by_an_opaque_piece_percent": 52, "daylight_through_a_10_nm_film_percent": 57, "absorption_of_a_small_sphere_in_water_um2_per_um3": {"400 to 700 nm": 23, "700 to 1350 nm": 17}, "mean_interband_ε2_from_800_to_2500_nm": 13}, "ground_state": {"method": "r²SCAN", "program": "dft", "energy_above_hull_meV_per_atom": 11, "magnetic_order": "none"}, "notes_on_the_results": {"notes": ["The mean ε₁ first rises through zero at 1.83 eV, but with an ε₂ of 6.2 that is too damped to count as a plasmon. The lowest zero that is sharp, or has little loss, is the plasmon at 17.31 eV.", "Up to 8 eV, the mean ε₂ of the transitions between bands has local peaks of 7.1 at 1.4 eV and 8.0 at 5.8 eV. It is already over 1 at 0.3 eV, the lowest energy that is looked at, so no onset is given. A clear window, in which it stays under 1 just above the plasmon, is looked for only where the plasmon lies under 5 eV.", "Between 0.5 and 5 eV, a small sphere of it in water absorbs with its most prominent peak at 3.54 eV, where its cross-section for each volume is 33 μm² per μm³ and ε is 2.1 + 4.9i. The sphere's plasmon needs ε₁ near −3.5 and a small ε₂.", "The remaining notes are on the crystal's structure and ground state.", "The crystal lies 11 meV per atom above another structure of this formula, one from the Materials Project in space group I4/mmm."]}, "run_times": {"this_property": ["r²SCAN single point with independent-particle optics (8 atoms, 500 k-points, 106 bands, k·p interpolation between the k-points): 39 s on 4 vCPUs (Intel Xeon)."]}}